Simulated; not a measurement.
{"formula": "Co2Pd3Pt", "space_group": "C2/m", "property": "relaxed structure and formation energy", "method": {"name": "r²SCAN", "program": "dft", "known_error": "On magnetic metals in our tests, it missed measured formation enthalpies by 0.08 eV per atom and volumes by 2% on average. Its competing phases and elements may have used any of our builds. Put on one zero, their energies agreed within 0.13 meV per atom in nine of ten, but about one magnetic run in fifty ended in another state."}, "notes": ["A learned potential took the relaxation's first steps, and DFT finished it. No distortion of lower symmetry was looked for, except any that an order of spins or orbitals brings, so the crystal may be unstable against one.", "The values with spin–orbit coupling rest on a further run, with no atom moved and the spins started along c. All the others leave it out.", "The hull is built from a list of measured and predicted phases of these elements, in the same method. Most of those were relaxed by a learned potential and then loosely by DFT, which in a few left the potential's cell as it was.", "In our tests the cohesive energies of 22 transition metals missed by 0.4 eV per atom on average, and a compound carries its elements' errors in proportion.", "The states at the Fermi level are averaged over about 0.1 eV.", "A label such as Co1 counts that element's sites, in the structure's order.", "The formation energy is relative to ferromagnetic fcc Co (lower in r²SCAN than its usual form), fcc Pd (ferromagnetic in r²SCAN, unlike the real metal; the moments lower that metal by about 10 meV per Pd atom) and fcc Pt.", "Our list of phases has no other structure of this formula, so none was compared.", "r²SCAN puts the magnetic metals Cr, Fe and Co too low in energy beside many of their compounds, so one that has been made can seem unstable, most of all where that element is among its competing phases. In our tests, the formation energies of CoSb, Co₂P, Zr₂Co, HfCo₂, FeGe, FeSi and Cr₃Si lay about 0.1 to 0.2 eV per atom above measured ones, but those of Pt's alloys with Cr or Fe (CrPt₃, FePt, FePt₃ and Fe₃Pt) lay about as far below.", "r²SCAN can give a metal moments that are too large, or that the real one lacks, and can choose the wrong order."], "values": {"formation_energy_eV_per_atom": -0.028, "energy_above_hull_meV_per_atom": 42, "cohesive_energy_eV_per_atom": 4.6, "band_gap_eV": 0.0, "states_at_fermi_level_per_eV_per_atom": 0.78, "unenhanced_sommerfeld_coefficient_mJ_per_K2_per_mol_of_atoms": 1.83, "density_g_per_cm3": 12.62, "volume_Å3_per_atom": 13.86, "magnetic_order": "ferromagnetic", "kind_of_order_is_decided_in_this_method": true, "net_moment_μB_per_formula_unit": 5.53, "formation_energy_with_spin_orbit_eV_per_atom": -0.024, "band_gap_with_spin_orbit_eV": 0.0, "states_at_fermi_level_with_spin_orbit_per_eV_per_atom": 0.78, "dimensions_of_bonding": 3, "is_polar": false, "nearest_neighbours_Å": {"Co–Pd": 2.52, "Co–Pt": 2.55}, "neighbours": {"Co1": "4 Pt (2 at 2.55 and 2 at 2.62 Å), 3 Pd (2 at 2.60 and 1 at 2.69 Å) and 5 Co (2 at 2.65, 2 at 2.70 and 1 at 2.73 Å) [anticuboctahedron]", "Co2": "5 Pd (1 at 2.52, 2 at 2.64 and 2 at 2.69 Å), 6 Co (2 at 2.60, 2 at 2.65 and 2 at 2.70 Å) and 1 Pt at 2.64 Å [anticuboctahedron]", "Pd1": "1 Co at 2.69 Å, 9 Pd at 2.70 to 2.86 Å and 2 Pt at 2.77 Å [anticuboctahedron]", "Pd2": "2 Co at 2.69 Å, 7 Pd (3 at 2.70, 2 at 2.74 and 2 at 2.79 Å) and 3 Pt (2 at 2.73 and 1 at 3.01 Å) [anticuboctahedron]", "Pd3": "5 Co (1 at 2.52, 2 at 2.60 and 2 at 2.64 Å) and 7 Pd (3 at 2.70, 2 at 2.75 and 2 at 2.86 Å) [anticuboctahedron]", "Pt": "5 Co (2 at 2.55, 2 at 2.62 and 1 at 2.64 Å), 2 Pt at 2.70 Å and 5 Pd (2 at 2.73, 2 at 2.77 and 1 at 3.01 Å) [anticuboctahedron]"}, "lowest_mixture_of_other_formulas": [{"formula": "CoPd8", "space_group": "I4/mmm", "share_of_atoms": 0.512, "formation_energy_eV_per_atom": -0.021, "structure_is_from": "OQMD"}, {"formula": "Co3Pt", "space_group": "P6_3/mmc", "share_of_atoms": 0.309, "formation_energy_eV_per_atom": -0.117, "structure_is_from": "the Materials Project"}, {"formula": "CoPdPt2", "space_group": "P4/mmm", "share_of_atoms": 0.179, "formation_energy_eV_per_atom": -0.133, "structure_is_by_analogy": true}], "energy_above_that_mixture_meV_per_atom": 42}, "structure": {"cell": {"a": 16.376, "b": 2.703, "c": 8.826, "beta": 121.6}, "sites": [["Co", "4i", 0.0573, 0, 0.4305], ["Co", "4i", 0.2791, 0, 0.4112], ["Pd", "4i", 0.0556, 0, 0.9265], ["Pd", "4i", 0.2739, 0, 0.8904], ["Pd", "4i", 0.3839, 0, 0.7459], ["Pt", "4i", 0.3963, 0, 0.2903]], "relaxed_in": "r²SCAN", "before_relaxation": {"source": "a calculated one from the Alexandria database", "space_group": "C2/m", "cell": {"a": 16.429, "b": 2.725, "c": 8.867, "beta": 121.07}, "sites": [["Co", "4i", 0.0568, 0, 0.4334], ["Co", "4i", 0.2791, 0, 0.413], ["Pd", "4i", 0.0557, 0, 0.9265], ["Pd", "4i", 0.2733, 0, 0.8885], ["Pd", "4i", 0.384, 0, 0.7449], ["Pt", "4i", 0.396, 0, 0.2887]]}}, "run_times": {"relaxation_and_ground_state": ["The learned potential PET-OMat, first guess at the structure, which DFT may not use (12 atoms): 8 s on 4 vCPUs (AMD EPYC).", "r²SCAN single point (12 atoms, 81 k-points, spin-polarised): 50 s on 4 vCPUs (Intel Xeon).", "r²SCAN single point, 30 runs: from 11 s (12 atoms, 320 k-points, light settings) to 1.8 min (24 atoms, 160 k-points, spin-polarised, light settings) on 16 vCPUs, summing to 23 min.", "r²SCAN relaxation, 4 runs (spin-polarised): from 24 s (12 atoms, 225 k-points, 5 steps) to 3.1 min (24 atoms, 140 k-points, 12 steps) on 16 vCPUs (AMD EPYC), summing to 7.5 min.", "r²SCAN single point (12 atoms, 320 k-points, spin-polarised, light settings): 5.5 min on 16 vCPUs (AMD EPYC).", "r²SCAN single point with band energies (12 atoms, 648 k-points, bands at 363 k-points, spin-polarised): 64 s on 16 vCPUs (AMD EPYC).", "r²SCAN single point with density of states (12 atoms, 144 k-points, 1,152-point k-mesh for the density of states, spin-polarised): 35 s on 16 vCPUs (Intel Xeon).", "r²SCAN+SOC single point with density of states (12 atoms, 144 k-points, 1,152-point k-mesh for the density of states): 88 s on 16 vCPUs (AMD EPYC).", "Together these used 11 vCPU-hours."]}}